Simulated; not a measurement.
{"material": "amorphous La₂O₃", "defect": "Be in place of La", "method": "These results are calculated by density functional theory, in the hybrid HSE06 unless a key names another functional. The film is modelled by 6 periodic cells, with no surface, which were chosen from 9 for a low energy and a wide gap. First the learned potential PET-MAD-S 1.6 quenched them from the melt at about 400 K/ps, with springs to keep hot anions from pairing. r²SCAN then aged each by keeping whichever of over 100 local disturbances lowered it, and r²SCAN+rVV10 relaxed it to zero stress. Plain r²SCAN then relaxed its atoms once more. Each site is a random La atom of a cell. The film only relaxes about the defect, and isn't melted or annealed with it, so an impurity that was there during growth may be bonded otherwise. Our plane-wave PAW DFT code relaxed each charge at fixed volume and spin, first in r²SCAN (500 eV) from distorted starts and from the neighbouring charges' structures, and then in HSE06 (450 eV) from the best of those, at Γ. Spin–orbit coupling and zero-point motion are left out. Charged cells have Kumagai and Oba's correction, and vertical levels that of Gake et al., both in our own code, with the film's dielectric constants from perturbation theory in r²SCAN, at Γ in one to three of its cells.", "known_error": "In our tests, mostly on vacancies, H and main-group guests in oxides and nitrides, a site's thermodynamic level in HSE06 moved by 0.05 eV in VASP at the same structures (root mean square), by 0.2 in a cell four times as large, and by 0.2 with 60% more starts, which moved a mean of six sites by 0.1. Most hardly moved, and a few by 1 eV or more. Those starts moved HSE06's vertical levels by 0.4 eV, and formation energies in both HSE06 and r²SCAN by 0.2, apart from two sites in Si₃N₄. Where we compared them, HSE06's gaps of such cells lay from about 1.5 eV under measured ones (SiO₂ and AlN) to about 1 over (Nb₂O₅), so whether a level near an edge is in a real film's gap isn't settled.", "check_against_measurements": "In HSE06, eleven vertical levels in amorphous oxides were 0.9 eV from measured absorption, photoemission and detrapping energies (root mean square), which misses our bar of 0.6, though an absorption also has the attraction that these leave out. The error in a change was 1.2 eV, against 2.1 for predicting none. HSE06's thermodynamic levels in two silicate glasses failed against redox potentials in melts: under 80% of pairs were in order, and changes were worse than predicting none. A melt compensates each charge and these cells don't, and the errors follow the defect's charge, by about 1 eV for each unit.", "definitions": "A level is the Fermi level at which two relaxed charges are equal in energy, whatever barrier lies between them. A vertical level keeps the atoms of its first charge, and has no attraction between electron and hole. Each method's edges are its own highest filled and lowest empty levels of the same cell with nothing added. They can be tail states, and they and the film's own traps can lie on the miscoordinated atoms that a fast quench leaves. U is the level at which a charge gains an electron less that at which it loses one. It is given only at sites where every carrier is on or beside the defect, and the spin on the Be changes in both steps with no bond between anions made or broken, so its mean needn't be the difference of the mean levels. A carrier counts as spread if under about half of it lies in a sphere of 15 atoms' volume. So small a cell can't hold a shallow, hydrogen-like state. A state with no unpaired electron is spin-restricted. Each method has its own state of each charge, which is the lowest that it found, except that one with a spread carrier has to be 0.7 eV lower to count, and one with a carrier trapped elsewhere 0.5 eV. Charges that weren't tried can be lower, as the film itself can trap further carriers. A bond is any contact within 0.45 Å of the covalent radii's sum that no third atom bridges at over 80°. Formation energies have the Fermi level at the method's own valence edge, and exchange atoms with hcp Be and double hcp La. They leave out what the glass itself gained, where undoing the defect shows a gain. If the Be held all the change, its formal valence would be the charge plus 3.", "charges_tried": ["0", "−1"], "sites": 6, "levels": [{"charges": "0/−1", "above_valence_edge_in_hse06_ev": {"mean": 0.72, "standard_deviation": 0.28, "sites": 6}, "below_conduction_edge_in_hse06_ev": {"mean": 4.04, "standard_deviation": 0.35, "sites": 6}, "above_valence_edge_by_site_in_hse06_ev": [0.82, 0.61, 0.8, 0.39, 0.5, 1.19], "above_valence_edge_where_all_carriers_are_on_or_beside_the_defect_in_hse06_ev": {"mean": 0.7, "standard_deviation": 0.31, "sites": 5}, "above_valence_edge_in_r2scan_ev": {"mean": 0.09, "standard_deviation": 0.27, "sites": 6}, "notes_on_hse06": ["At 5 of the 6 sites the spin changes on the atoms beside the Be, and hardly on the Be itself.", "At 1 of the 6 sites a carrier lies mainly on the film's atoms beyond the defect's first neighbours at charge 0, in a trap that the film has anyway or that the defect made."]}], "vertical_levels": [{"from_charge": "0", "to_charge": "−1", "above_valence_edge_in_hse06_ev": {"mean": 2.69, "standard_deviation": 0.37, "sites": 5}, "below_conduction_edge_in_hse06_ev": {"mean": 2.08, "standard_deviation": 0.44, "sites": 5}, "above_valence_edge_by_site_in_hse06_ev": [2.42, 2.21, null, 3.13, 2.85, 2.85], "notes_on_hse06": ["At 1 of the 6 sites there is no value, as a carrier lay away from the defect, the orbital nearest the gap wasn't the defect's, the changed state wasn't found on it, or a calculation failed. The mean leaves such sites out."]}, {"from_charge": "−1", "to_charge": "0", "above_valence_edge_in_hse06_ev": {"mean": -0.18, "sites": 1}, "below_conduction_edge_in_hse06_ev": {"mean": 4.81, "sites": 1}, "above_valence_edge_by_site_in_hse06_ev": [null, null, null, null, null, -0.18], "notes_on_hse06": ["At 5 of the 6 sites there is no value, as a carrier lay away from the defect, the orbital nearest the gap wasn't the defect's, the changed state wasn't found on it, or a calculation failed. The mean leaves such sites out.", "At 1 of the 6 sites it lies within the valence band."]}], "states_in_hse06": [{"charge": "0", "sites_by_where_its_carriers_lie": {"on or beside the defect": 5, "some trapped elsewhere in the film": 1}, "sites_where_it_is_the_lowest_of_the_charges_tried_somewhere_in_the_gap": 6, "sites_by_unpaired_electrons": {"1": 6}, "sites_by_element_with_most_spin": {"O": 6}, "the_guests_spin_and_bonds_are_of": "the 5 of these sites with no carrier elsewhere", "spin_on_the_added_Be_where_the_state_has_unpaired_electrons": {"mean": -0.01, "standard_deviation": 0.0, "sites": 5}, "bonds_of_the_added_Be": {"O": {"mean_number": 3.4, "mean_length_angstrom": 1.62}}, "formation_energy_in_r2scan_ev": {"mean": 5.27, "standard_deviation": 0.77, "sites": 6}}, {"charge": "−1", "sites_where_it_is_the_lowest_of_the_charges_tried_somewhere_in_the_gap": 6, "sites_by_unpaired_electrons": {"0": 6}, "bonds_of_the_added_Be": {"O": {"mean_number": 3.2, "mean_length_angstrom": 1.59}}, "formation_energy_in_r2scan_ev": {"mean": 5.36, "standard_deviation": 0.65, "sites": 6}}], "film": {"cells": 6, "atoms_in_a_cell": {"La": 42, "O": 63}, "atoms_of_all_its_cells_by_number_of_bonds_in_r2scan": {"La": {"5": 21, "6": 139, "7": 86, "8": 6}, "O": {"3": 15, "4": 277, "5": 82, "6": 4}}, "density_in_r2scan_rvv10_g_per_cm3": 6.2, "static_dielectric_constant_in_r2scan": 27.33, "electronic_dielectric_constant_in_r2scan": 4.31, "gap_in_hse06_ev": 4.76, "gap_in_r2scan_ev": 3.74, "cells_found_to_trap_one_hole_stably_with_nothing_added_in_hse06": "6 of 6", "level_of_that_hole_above_valence_edge_in_hse06_ev": {"mean": 0.87, "standard_deviation": 0.08, "sites": 6}, "cells_found_to_trap_one_electron_stably_with_nothing_added_in_hse06": "6 of 6", "level_of_that_electron_above_valence_edge_in_hse06_ev": {"mean": 4.09, "standard_deviation": 0.18, "sites": 6}}, "run_times": ["a batch of r²SCAN relaxations in our DFT code, 63 runs (105 atoms): 15 to 758 s each on 16 vCPUs (AMD EPYC, Intel Xeon).", "a batch of HSE06 relaxations in our DFT code, 27 runs (105 atoms): 57 to 2,156 s each on 16 vCPUs (AMD EPYC).", "a batch of HSE06 single points in our DFT code, 5 runs (105 atoms): 48 to 227 s each on 16 vCPUs (AMD EPYC)."]}